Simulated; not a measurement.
{"formula": "RbEuHgSe3", "space_group": "Cmcm", "property": "Mössbauer parameters", "of": {"nucleus": "151Eu"}, "method": {"name": "r²SCAN+rVV10", "program": "dft", "known_error": "In our tests its isomer shifts missed 26 measured ones by 1.3 mm/s on average, of a range of 14."}, "notes": ["The parameters are for atoms at rest. Velocities are for the γ ray of 21.54 keV. The coupling is eQVzz, for the ground level's tabulated quadrupole moment Q of +903 mb (Stone, IAEA, INDC(NDS)-0833, 2021).", "The isomer shift is against EuF₃, from the density at the nucleus by a straight line that is fitted to the measured shifts of 26 sites. It spreads the shifts of Eu(II) about half as widely again as they are measured. For Eu(III) it has held only in oxides and a fluoride. Beside Cl and Br, r²SCAN left that ion partly divalent, and its shift 4 mm/s too low. We haven't compared this nucleus's calculated couplings with measured ones.", "Spin–orbit coupling is left out, which can move the gradients at and beside Eu and Hg. In our tests it moved some heavy elements' by next to nothing, and Bi's in Bi₂Se₃ by over half.", "The gradients are those of the magnetic state, whose order, uneven filling of the orbitals or slight distortion can give a site a gradient or an asymmetry that the structure's symmetry forbids.", "In a metal, Eu that is really trivalent or of intermediate valence can come out too nearly divalent, with a shift that is several mm/s too low.", "The remaining notes are on the crystal's structure and ground state.", "r²SCAN puts Eu's filled 4f levels too high, which narrows the gap of a compound of divalent Eu or closes it, and its volume can be 5% too small."], "caution": "The crystal's structure or ground state is in some doubt; see the notes after the results.", "structure": {"cell": {"a": 4.317, "b": 14.942, "c": 11.216}, "sites": [["Rb", "4c", 0, 0.2551, 0.25], ["Eu", "4a", 0, 0, 0], ["Hg", "4c", 0, 0.5459, 0.25], ["Se", "4c", 0, 0.9326, 0.25], ["Se", "8f", 0, 0.3689, 0.5477]], "relaxed_in": "r²SCAN+rVV10", "starting_structure": "a calculated one from the Alexandria database"}, "values": {"sites": {"Eu": {"isomer_shift_mm_per_s": -4.3, "quadrupole_coupling_mm_per_s": null}}}, "ground_state": {"method": "r²SCAN+rVV10", "program": "dft", "energy_above_hull_meV_per_atom": 29, "magnetic_order": "antiferromagnetic", "kind_of_order_is_decided_in_this_method": false}, "notes_on_the_results": {"notes": ["At Eu the calculation gives a quadrupole coupling eQVzz of +3.92 mm/s, from Vzz = +3.12 at 59° to its shortest bond (to Se) and η = 0.04, with Vzz in 10²¹ V/m².", "No quadrupole coupling is given as a value, since the f shell isn't half full, and this calculation can't be relied on for which of its orbitals are filled.", "No hyperfine field is given, since in our tests at Eu and Gd its contact part was 3 to 8 times the whole measured field.", "The remaining notes are on the crystal's structure and ground state.", "The magnetic order is undecided, since the lowest states are too close to rank with confidence.", "r²SCAN+rVV10 can choose the wrong magnetic order in a metal."]}, "run_times": {"this_property": ["r²SCAN+rVV10 single point with electric field gradients, 2 runs (24 atoms, spin-polarised): 3.6 min (144 k-points) and 8.1 min (240 k-points) on 16 vCPUs (Intel Xeon)."]}}